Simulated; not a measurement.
{"property": "migration barrier of a dopant or an impurity", "host": "AlAs", "host_structure": "zinc-blende", "guest": "Si", "defect": "interstitial Si", "charge": 2, "unpaired_electrons": 0, "choice_of_charge": "A rough first look in r²SCAN tried the charges +4, +2 and 0. This one was taken as the lowest of those over part of the gap. It needn't be the stable one at a given Fermi level.", "definition": "The highest point of the lowest path that was found on which the guest can travel without end in at least one direction, counted from the defect's lowest form (a form is a relaxed local minimum), at a fixed charge and spin. As for diffusion in equilibrium, the path needn't pass through that form, though a guest that starts there has to get out of it first. The guest may take a host atom's site while that atom stays beside it (within 3.3 Å for the lowest form, unless the path has a lower one, and about 4.7 Å on the way, or 0.3 Å more in the larger cell). It leaves out the energy to form the defect, and any trapping at others.", "method": "Plane-wave PAW DFT in our DFT code, on the host's r²SCAN lattice, with the supercell fixed and all atoms free. Forms were relaxed from many starts and joined by climbing-image elastic bands, in r²SCAN at 420 eV, in 64 sites with 2×2×2 k-points. The search then went on from its low forms and hops in 216 sites with one mean-value k-point. In all it took 181 relaxations and 135 bands in r²SCAN. r²SCAN's barrier is from single points on the deciding structures, at 520 eV with 2×2×2 k-points. HSE06's adds to each of those the change from r²SCAN to HSE06 in the 64-site cell, where both relaxed the forms and the bands. HSE06 had no search of its own. The barrier has no spin polarisation. Single points at 420 eV, with the searches' k-points, then tested the lowest form and the highest saddle against r²SCAN's triplet and, if that lay under 2.5 eV above, against a start with opposite spins. Warnings about magnetism can come from those. A charged cell has a uniform background, and no correction, which would nearly cancel in a barrier. There is no zero-point, thermal, spin–orbit or added dispersion term.", "known_errors": "Against measured barriers of interstitials, r²SCAN missed 13 in covalent semiconductors, mostly silicon, by 0.11 eV on average (at worst 0.75 too low); 5 of H, Li and He in TiO₂, SnO₂ and In₂O₃ by 0.42 eV on average (at worst 1.15 too low); and 10 loosely measured ones, most in nitrides, by 0.43 eV on average (at worst 1.15 too low). HSE06 did about as well. None was of a halogen or in HfO₂, ZrO₂ or Al₂O₃, and a measured barrier can include trapping or be along a harder direction. The search can miss a lower form or path. A second one, with other random starts and twice the effort, moved 3 of 97 barriers by over 0.1 eV. VASP, on the same structures, came within 0.02 eV of 18 r²SCAN barriers of closed-shell defects in hosts with a gap, on average, and 0.11 at worst.", "doubts": ["Some of these results are doubtful; see the notes after them."], "migration_barrier_eV": {"r2SCAN": 1.45, "HSE06": 1.41}, "r2SCAN_barrier_is_for_travel": "in all three dimensions", "directions": {"about": "These are r²SCAN's as relaxed, and those by extent count from form A. Directions and planes are in the conventional cell, and stand for their equivalents, which together may span more dimensions than one path does. All but the lowest had a lighter search, and so are upper bounds.", "r2SCAN_barriers_by_extent_of_travel_eV": {"in all three dimensions": 1.41}}, "path": {"about": "Structures and energies here are r²SCAN's as relaxed, before the final single points, and energies count from form A. A letter stands for all of a form's copies by symmetry, and a hop may be taken either way. Up to five of the lowest forms are listed, with those on the path. Other atoms than those named may lie well off their sites.", "forms": {"A": {"r2SCAN_energy_eV": 0.0, "is": "Si between the sites. Nearest to the guest are 4 Al at 2.64 to 2.65 Å and 6 As at 2.84 to 2.85 Å."}, "B": {"r2SCAN_energy_eV": 0.41, "is": "Si between the sites. Nearest to the guest are 4 As at 2.52 Å and 6 Al at 2.96 to 2.97 Å."}, "C": {"r2SCAN_energy_eV": 0.72, "is": "Si 0.3 Å from a site of Al, with a displaced Al atom 2.5 Å from it. Nearest to the guest are 4 As at 2.42 to 2.57 Å and 1 Al at 2.51 Å."}, "D": {"r2SCAN_energy_eV": 0.97, "is": "Si 0.4 Å from a site of Al, with a displaced Al atom 2.4 Å from it. Nearest to the guest are 3 As at 2.38 to 2.39 Å and 1 Al at 2.41 Å."}, "E": {"r2SCAN_energy_eV": 1.49, "is": "Si 0.4 Å from a site of As, with a displaced As atom 2.2 Å from it. Nearest to the guest are 1 As at 2.19 Å and 1 Al at 2.46 Å."}}, "hops": [{"hop": 1, "between": ["B", "A"], "largest_moves": "Si by 2.4 Å", "r2SCAN_energies_along_it_eV": [0.41, 0.52, 0.94, 1.41, 0.67, 0.11, 0.0], "is_the_highest": true}], "a_sequence_of_hops_that_repeats": [1, 1], "at_the_highest_saddle": "Nearest to the guest are 3 As at 2.48 Å and 3 Al at 2.62 Å.", "in_HSE06": "Its value is from another path than this one, which comes close in r²SCAN."}, "other_spins_with_energies_over_this_lowest_form": [{"unpaired_electrons": 2, "lowest_form_eV": {"r2SCAN_in_the_smaller_cell": 1.15}, "top_of_its_path_eV": {"r2SCAN_in_the_smaller_cell": 1.6}}], "r2SCAN_as_relaxed_by_sites_in_the_supercell_eV": {"64": 1.46, "216": 1.41, "64, for the larger cell's form and saddle": 1.46}, "structures": {"about": "The cells are the host's r²SCAN ones. The atoms are those within 4.5 Å of the guest, in Å from it, as r²SCAN relaxed them. The saddle needn't lie beside the lowest form.", "space_group": "F-43m (216)", "conventional_cell_ang": [[5.678, 0.0, 0.0], [0.0, 5.678, 0.0], [0.0, 0.0, 5.678]], "supercell_ang": [[0.0, 0.0, 17.034], [17.034, 0.0, 0.0], [0.0, 17.034, 0.0]], "lowest_form": ["Si 0.00 0.00 0.00", "Al -1.52 1.53 1.52", "Al 1.52 1.52 -1.54", "Al 1.53 -1.53 1.52", "Al -1.52 -1.53 -1.54", "As 0.00 -0.01 2.84", "As 2.84 -0.01 -0.01", "As -2.84 0.00 -0.01", "As 0.00 2.84 -0.01", "As 0.00 -2.84 -0.01", "As 0.00 0.00 -2.85"], "highest_saddle": ["Si 0.00 0.00 0.00", "As 0.91 0.91 2.12", "As -2.12 0.91 -0.91", "As 0.91 -2.12 -0.91", "Al -0.62 2.47 0.62", "Al 2.47 -0.62 0.62", "Al -0.62 -0.62 -2.47", "As -1.95 -1.95 1.95", "Al -0.58 -0.58 3.48", "Al -3.48 -0.58 0.58", "Al -0.58 -3.48 0.58", "As 0.86 3.71 -0.86", "As 0.86 0.86 -3.71", "As 3.71 0.86 -0.86", "Al 2.26 2.26 -2.26"]}, "notes_on_the_results": {"doubts": ["At the highest saddle the closed shell isn't the lowest electronic state. With opposite spins free to part, and no net moment, a single point is lower in r²SCAN by 0.12 eV; in HSE06, on r²SCAN's structure in the smaller cell, by 0.10 eV. At HSE06's own highest saddle no such fall was found. In r²SCAN a state with two unpaired electrons is 0.08 eV lower than the closed shell. The barrier as calculated is the closed shell's, and so may be too high."]}, "warnings_in_any_run_including_those_set_aside": {"cutoff_below_recommended": "The cutoff of 420 eV is below the recommended 500 eV.", "neb_end_point": "The first end point is at least 0.291 eV higher than another geometry on the same side of the energy maximum, so the barrier from this end point is underestimated.", "barrier_in_doubt": "The path is highest at an end point, so it has no barrier, to the accuracy of force_tolerance.", "lost_moment": "An atom or the cell lost its initial magnetic moment.", "neb_electronic_states": "The barrier may be based on energies from two different electronic states."}, "run_times": ["a first look at one charge, with several r²SCAN relaxations side by side, in our DFT code (65 atoms): 424 s on 16 vCPUs (AMD EPYC).", "a stretch of the search, which is many r²SCAN relaxations and elastic bands, in our DFT code, 16 runs (65 to 217 atoms): 1,012 to 7,602 s each on 16 vCPUs (AMD EPYC).", "r²SCAN single point, in our DFT code, 6 runs (65 atoms): 21 to 60 s each on 16 vCPUs (AMD EPYC, Intel Xeon).", "r²SCAN single point, at the higher cutoff and on the finer mesh, in our DFT code, 4 runs (217 atoms): 289 to 358 s each on 16 vCPUs (AMD EPYC).", "relaxations in r²SCAN and then in HSE06, in our DFT code (65 atoms): 190 s on 16 vCPUs (AMD EPYC).", "elastic bands in r²SCAN and then in HSE06, with their ends' relaxations, in our DFT code, 3 runs (65 atoms): 1,132 to 1,356 s each on 16 vCPUs (AMD EPYC).", "HSE06 single point, in our DFT code (65 atoms): 202 s on 16 vCPUs (AMD EPYC).", "r²SCAN single points that test a closed shell against spin-polarised states, in our DFT code (217 atoms): 703 s on 16 vCPUs (AMD EPYC).", "r²SCAN and HSE06 single points that test a closed shell against spin-polarised states, in our DFT code, 2 runs (65 atoms): 1,193 to 1,293 s each on 16 vCPUs (AMD EPYC)."]}